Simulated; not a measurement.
{"material": "amorphous Al₇₃Zr₁₀Si₉Li₈ oxide", "family": "silicate glasses and oxynitrides", "design": {"base": "Al", "second": "Si", "second_percent": 9, "third": "Li", "third_percent": 8, "fourth": "Zr", "fourth_percent": 10, "nitrogen": 0}, "nominal_atomic_percent": {"Al": 29.03, "Li": 3.18, "O": 60.24, "Si": 3.58, "Zr": 3.98}, "method": "One cell of this glass, which learned potentials quenched from the melt and DFT then relaxed. One cell's values scatter about the glass's. Springs kept the hot anions from pairing. So fast a quench leaves more disorder than a real glass has, and the composition may really crystallise or unmix. VASP then calculated the cells in r²SCAN+rVV10 at one k-point, without spin. A cell counts as relaxed if no force is over 0.15 eV/Å. A learned potential proposes how the ions follow a strain or a field, and directions in which it slides are pinned. That can leave one cell's modulus a fifth too high. The moduli are Voigt's averages, an upper bound. Neighbours are counted within 1.32 times the cation's usual distance to its three nearest anions, and their means are over the cations. The mean bond length averages each kind of bond's median. The formation energy is from the elements' crystals and molecules, whose runs had their own cutoff and k-meshes, with no correction. The electrons' responses are plain r²SCAN's. The spectrum is of independent electrons on a finer mesh, with the empty bands raised by HSE06's shift. Tauc's line is fitted where α is 30,000 to 200,000 per cm, and no gap is given where it ends well below the cells' lowest transitions. The index is at 633 nm, from ε∞ in a finite field, with that spectrum's dispersion.", "check_against_measurements": {"summary": "Against measurements on dense films and bulk glasses of oxides and oxynitrides, this method's mean error, and its root-mean-square error in a change, were: density 1% low and 5% (45 cases); Young's modulus 18% low and 21% (29 cases); index 1% high and 3% (34 cases); dielectric constant κ 3% low and 37% (76 cases); Tauc gap 13% low and 23% (31 cases, and 1 with no value). Over amorphous materials of all sorts, they were 1% high and 2% for 50 bond lengths, and 1% high and 13% for 53 coordination numbers. No formation energy or thermal conductivity was compared.", "properties": {"density": {"bar": "met", "least_change_taken_as_resolved": "12%"}, "Young's modulus": {"bar": "missed, with an error in a change of 21% (23% among films), against a bar of 11% and 64% for predicting no change", "least_change_taken_as_resolved": "26%"}, "refractive index": {"bar": "missed, with an error in a change of 4.1% among films, against a bar of 3.5% and 19% for predicting no change", "least_change_taken_as_resolved": "7%"}, "dielectric constant κ": {"bar": "missed, with an error in a change of 37% (45% among films), against a bar of 15% and 90% for predicting no change", "least_change_taken_as_resolved": "45%"}, "Tauc gap": {"bar": "missed, with an error in a change of 23%, against a bar of 9% and 39% for predicting no change", "least_change_taken_as_resolved": "26%"}, "mean bond length": {"bar": "missed, with an error in a change of 2.7% among films, against a bar of 2% and 22% for predicting no change", "least_change_taken_as_resolved": "4%"}, "mean coordination number": {"bar": "missed, with an error in a change of 13% (15% among films), against a bar of 10% and 69% for predicting no change", "least_change_taken_as_resolved": "17%"}}}, "atoms_in_the_cell": {"Al": 29, "Li": 3, "O": 61, "Si": 4, "Zr": 4}, "density_g_per_cm3": 3.248, "youngs_modulus_gpa": 134.604, "mean_coordination": 4.525, "mean_bond_length_angstrom": 1.848, "formation_energy_ev_per_atom": -3.188, "bulk_modulus_gpa": 105.145, "shear_modulus_gpa": 52.308, "failures": [], "structure_from_the_learned_potential": {"cubic_cell_side_angstrom": 10.508, "positions_angstrom": {"Al": [[3.294, 5.454, 8.408], [10.293, 6.571, 2.036], [8.483, 8.345, 0.846], [1.246, 0.25, 0.077], [0.343, 3.64, 2.766], [10.336, 9.856, 2.728], [9.15, 3.651, 10.153], [5.331, 3.836, 6.461], [3.721, 1.585, 8.793], [5.907, 3.342, 3.698], [0.018, 8.86, 8.611], [5.477, 6.896, 7.672], [0.538, 6.627, 6.466], [7.167, 1.969, 6.677], [3.267, 8.767, 9.103], [10.139, 6.391, 9.589], [8.254, 3.067, 2.586], [5.807, 7.438, 10.361], [7.335, 5.064, 8.384], [2.91, 2.806, 3.425], [2.198, 5.25, 1.003], [1.874, 3.879, 6.173], [2.966, 8.284, 1.24], [10.283, 1.889, 4.84], [6.11, 9.058, 5.215], [8.381, 7.527, 6.409], [6.997, 6.098, 2.365], [5.83, 10.053, 8.109], [9.242, 10.077, 5.864]], "Li": [[5.124, 4.861, 0.142], [1.763, 3.502, 9.636], [4.408, 2.107, 1.207]], "O": [[2.128, 4.242, 7.868], [0.495, 5.827, 0.5], [1.603, 5.533, 5.58], [3.18, 4.973, 10.12], [8.707, 1.257, 6.217], [3.522, 1.054, 3.781], [1.976, 3.754, 1.907], [8.72, 9.646, 1.999], [10.397, 2.921, 9.246], [8.889, 5.235, 9.315], [0.03, 0.039, 9.246], [8.576, 6.764, 1.727], [6.822, 8.714, 0.63], [7.13, 4.384, 2.796], [3.09, 9.046, 2.822], [4.477, 3.24, 2.718], [5.942, 2.377, 5.305], [1.202, 2.441, 3.801], [5.351, 7.554, 5.896], [9.906, 0.157, 4.236], [4.651, 5.221, 7.274], [1.804, 9.113, 7.974], [0.365, 8.096, 2.758], [7.425, 3.354, 9.8], [9.549, 6.527, 5.695], [4.992, 2.278, 9.965], [0.526, 0.029, 6.378], [5.803, 6.25, 1.179], [2.549, 1.383, 7.335], [7.024, 1.843, 2.859], [3.161, 9.862, 5.734], [5.552, 9.776, 3.699], [0.726, 0.374, 1.686], [0.452, 5.439, 3.165], [3.634, 7.214, 8.229], [3.247, 3.188, 5.243], [0.499, 6.937, 8.204], [6.012, 5.953, 9.251], [1.306, 8.078, 5.611], [9.403, 3.074, 3.855], [5.609, 4.804, 4.92], [7.849, 8.932, 5.371], [7.203, 1.008, 0.296], [9.327, 8.855, 7.283], [0.45, 2.788, 6.266], [7.029, 3.692, 7.227], [2.196, 1.578, 9.796], [5.727, 10.376, 6.361], [7.278, 6.447, 7.215], [4.216, 10.339, 8.757], [3.776, 6.487, 4.163], [9.488, 3.495, 1.379], [6.821, 1.092, 8.314], [4.211, 8.141, 0.047], [4.688, 2.412, 7.441], [6.466, 6.994, 3.768], [2.503, 6.716, 1.871], [4.731, 0.27, 1.599], [2.029, 9.144, 10.488], [9.614, 8.044, 10.035], [6.064, 8.407, 8.554]], "Si": [[4.113, 10.267, 3.009], [1.776, 9.458, 6.381], [5.284, 6.392, 4.685], [6.566, 1.979, 9.708]], "Zr": [[1.896, 6.871, 3.927], [0.654, 1.601, 7.973], [6.797, 0.014, 1.91], [4.001, 1.222, 5.875]]}}, "structure_relaxed_by_dft": {"cubic_cell_side_angstrom": 10.487, "positions_angstrom": {"Al": [[3.288, 5.445, 8.386], [10.274, 6.553, 2.027], [8.468, 8.331, 0.837], [1.233, 0.261, 0.078], [0.337, 3.625, 2.774], [10.313, 9.84, 2.725], [9.132, 3.657, 10.138], [5.328, 3.829, 6.447], [3.711, 1.584, 8.771], [5.899, 3.335, 3.687], [0.024, 8.847, 8.599], [5.467, 6.883, 7.654], [0.544, 6.606, 6.451], [7.148, 1.959, 6.665], [3.26, 8.754, 9.083], [10.13, 6.375, 9.566], [8.236, 3.053, 2.578], [5.787, 7.42, 10.343], [7.32, 5.054, 8.365], [2.899, 2.813, 3.414], [2.197, 5.229, 1.004], [1.872, 3.867, 6.157], [2.943, 8.267, 1.235], [10.252, 1.885, 4.841], [6.097, 9.042, 5.207], [8.368, 7.505, 6.388], [6.991, 6.084, 2.356], [5.827, 10.034, 8.099], [9.224, 10.056, 5.855]], "Li": [[5.115, 4.836, 0.154], [1.76, 3.499, 9.625], [4.357, 2.102, 1.197]], "O": [[2.125, 4.229, 7.852], [0.499, 5.801, 0.496], [1.612, 5.519, 5.563], [3.177, 4.963, 10.099], [8.695, 1.256, 6.213], [3.499, 1.058, 3.765], [1.979, 3.737, 1.914], [8.702, 9.626, 1.994], [10.38, 2.92, 9.238], [8.873, 5.231, 9.289], [0.024, 0.046, 9.229], [8.56, 6.746, 1.708], [6.804, 8.692, 0.631], [7.119, 4.373, 2.784], [3.059, 9.023, 2.82], [4.468, 3.234, 2.708], [5.94, 2.371, 5.29], [1.199, 2.437, 3.815], [5.335, 7.543, 5.884], [9.882, 0.156, 4.231], [4.643, 5.214, 7.253], [1.806, 9.104, 7.96], [0.356, 8.085, 2.745], [7.406, 3.359, 9.791], [9.535, 6.501, 5.679], [4.978, 2.276, 9.941], [0.529, 0.035, 6.361], [5.781, 6.236, 1.187], [2.547, 1.387, 7.31], [7.004, 1.834, 2.866], [3.168, 9.845, 5.714], [5.519, 9.757, 3.701], [0.717, 0.392, 1.688], [0.448, 5.42, 3.157], [3.628, 7.203, 8.212], [3.249, 3.187, 5.231], [0.512, 6.924, 8.185], [6.002, 5.942, 9.236], [1.308, 8.062, 5.598], [9.376, 3.062, 3.852], [5.609, 4.79, 4.909], [7.835, 8.914, 5.357], [7.196, 1.005, 0.308], [9.317, 8.83, 7.263], [0.44, 2.79, 6.261], [7.021, 3.68, 7.217], [2.197, 1.573, 9.78], [5.736, 10.365, 6.353], [7.26, 6.429, 7.189], [4.209, 10.319, 8.735], [3.778, 6.466, 4.137], [9.475, 3.486, 1.38], [6.815, 1.091, 8.308], [4.193, 8.127, 0.051], [4.687, 2.405, 7.419], [6.468, 6.987, 3.759], [2.487, 6.7, 1.866], [4.708, 0.255, 1.582], [2.008, 9.129, 10.464], [9.61, 8.028, 10.017], [6.053, 8.388, 8.542]], "Si": [[4.088, 10.244, 2.999], [1.778, 9.444, 6.364], [5.283, 6.378, 4.672], [6.555, 1.979, 9.701]], "Zr": [[1.897, 6.86, 3.917], [0.65, 1.605, 7.952], [6.778, 0.003, 1.919], [4.004, 1.221, 5.851]]}}, "run_times": ["melt and quench on the learned potential PET-MAD-S 1.6 (with VASP's single points, to correct its pressure), 6 runs (98 to 102 atoms): 5,940 to 7,756 s each on 4 vCPUs (AMD EPYC).", "r²SCAN+rVV10 relaxation in VASP, 6 runs (98 to 102 atoms): 211 to 524 s each on 16 vCPUs (AMD EPYC, Intel Xeon).", "r²SCAN response to a field in VASP, 4 runs (98 to 102 atoms): 979 to 1,784 s each on 16 vCPUs (AMD EPYC, Intel Xeon).", "r²SCAN+rVV10 force constants in VASP, 4 runs (98 to 102 atoms): 381 to 562 s each on 16 vCPUs (AMD EPYC, Intel Xeon).", "r²SCAN+rVV10 elastic constants in VASP, 6 runs (98 to 102 atoms): 528 to 1,093 s each on 16 vCPUs (AMD EPYC, Intel Xeon).", "HSE06 levels in VASP, 4 runs (98 to 102 atoms): 147 to 168 s each on 16 vCPUs (AMD EPYC, Intel Xeon).", "r²SCAN optical spectrum in VASP, 4 runs (98 to 102 atoms): 330 to 810 s each on 16 vCPUs (AMD EPYC, Intel Xeon)."]}